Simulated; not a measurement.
{"step": "NiCp(NO)* → Ni(Cp)* + NO*", "abbreviations": {"Cp": "cyclopentadienyl, C5H5"}, "face": "NiSi₂(111)", "about": "Part of a network of reactions for the thermal atomic layer deposition of NiSi2 on itself. The slab was cut from the crystal at rev-vdW-DF2's lattice (a = 5.437 Å), and is 10.9 Å thick, with its lowest 50% of atoms held and Si outermost. In rev-vdW-DF2 it had the lowest surface energy of 18 endings of 9 low-index faces that aren't polar, each in its smallest cell, at chemical potentials midway between those of the film's equilibria with its two neighbouring solids. In rev-vdW-DF2's tests of this slab with Cl, CO and an adatom, a finer k-mesh than the energies' moved an energy of adsorption by up to 0.02 eV (2.5%), a wider cell (where the site was the same) by 0.009 eV (1.1%), and more held layers by 0.01 eV (1.2%), where the percentages are of those energies' mean size.", "method": "Plane-wave PAW DFT in our DFT code. rev-vdW-DF2 made the structures and vibrations, from starts that learned potentials proposed, and r²SCAN+rVV10, optB88-vdW and RPBE are single points on those structures. optB88-vdW is close kin to rev-vdW-DF2, so their agreement shows little, and RPBE has no dispersion, so it binds large fragments too weakly. A star marks what is adsorbed. Each fragment is alone in its cell on a clean face, where a film that grows is crowded and rough. Energies are electronic, with no zero-point energy unless they say so. The slab is Ni36Si72, with its lowest 54 atoms held, in a cell of 1.15 nm² by 27.5 Å, with a dipole correction. Its k-mesh is 2×2 shifted for structures and 3×3 shifted for energies, which are extrapolated from a Gaussian smearing of 0.2 eV. Each energy had a search for lower electronic states. rev-vdW-DF2's also tested for a magnet, and the other methods have spin only where it found one. Wavenumbers are with the slab held still, so by the reduced mass the stretch of a bond to one of its atoms is too low, by up to about half where that atom is much the lighter. Reactants and products are each at their lowest found, and apart, from runs that aren't among those timed here. For a metal complex that any cycle doses, a whole silane, H2, O2, O3 and N2O, that is only among the forms in which it lands from the gas. Free molecules and solids were relaxed in rev-vdW-DF2 too, in cells and meshes of their own, and each method has one cutoff for them and the slab. Atoms count as bonded within 1.22 times the sum of their covalent radii plus 0.1 Å, and hollows of different stacking aren't told apart.", "search": "The learned potential PET-MAD began 18 scans and 40 guesses with the bonds half made, and refined the lowest, which it also tried at 24 other places. Another learned potential climbed from 32 copies of the lowest tops. DFT tried 3 of the lowest paths, and a lower one may exist. Moves between sites and conformers are taken to be faster than the step. One calculator jumped between all these structures, which is the likely cause of any warning on its trajectory's energy.", "known_errors": ["Against 15 barriers of small molecules on Ru, Rh, Ir and NiAl, derived from measurements (three are those of functionals that match molecular beams, one of them RPBE), the mean absolute error was 0.41 eV (46% of the mean size) in rev-vdW-DF2, 0.50 (55%) in r²SCAN+rVV10, 0.35 (39%) in optB88-vdW and 0.16 (18%) in RPBE. On average rev-vdW-DF2 put the 7 from the gas 0.56 eV (77%) too low, the 5 splittings on the surface 0.29 eV (31%) too low and the 3 recombinations 0.28 eV (22%) too high. In rev-vdW-DF2, 29 differences between them of over 0.2 eV (0.87 on average) were 58% off, and 86% had the right sign. So rev-vdW-DF2 missed our pass mark (0.2 eV and 25%, with differences under 50% off and 85% right in sign). RPBE met it. Trends between faces are barely tested. No measured case had a halogen, a precursor or a large ligand, or was on Mo or a silicide.", "In all 26 whole reactions that were checked against tabulated enthalpies (of metal halides, carbonyls and RuO₄), all four methods put the way from the gaseous precursor to the film too far uphill, by a mean 1.6 to 1.9 eV a molecule (47% to 57% of the mean size). Their spread doesn't show this error, and how it's shared among the steps is unknown.", "A random 162 steps were searched again on PET-MAD alone, about three times as hard and from another seed. In rev-vdW-DF2 its top was over 0.1 eV lower (about 14% of a typical barrier) in 24, and that much higher in 11. Only 10 of the lower ones were converged saddles that lead to the products, and those were at most 0.5 eV lower.", "As a test of the program alone, VASP made r²SCAN+rVV10 single points on the same structures for 1099 steps of smaller fragments without spin. Its barriers differed from our DFT code's by a mean 0.004 eV (0.6% of their mean size), and by at most 0.03."], "outcome": "The top is a saddle that was converged on DFT's forces, with a negative curvature along its mode. DFT relaxations from its two sides gave the structures before and after it. Those could stop at 0.05 eV/Å, so either may be a shelf and no true minimum.", "top_above_the_reactants_eV": {"rev-vdW-DF2": 0.45, "r²SCAN+rVV10": 0.51, "optB88-vdW": 0.55, "RPBE": 0.41, "range": "0.14 eV, 29% of their mean size (0.10 eV without RPBE)"}, "top_above_the_free_molecule_eV": {"rev-vdW-DF2": -1.09, "r²SCAN+rVV10": -1.33, "optB88-vdW": -1.16, "RPBE": 0.22, "range": "1.55 eV, 163% of their mean size (0.24 eV without RPBE)", "signs": "differ, but only by RPBE's"}, "reaction_energy_eV": {"rev-vdW-DF2": -0.44, "r²SCAN+rVV10": -0.25, "optB88-vdW": -0.45, "RPBE": -0.32, "range": "0.20 eV, 55% of their mean size (0.20 eV without RPBE)", "signs": "agree"}, "rates": {"about": "By transition-state theory, at kT/h over the highest in free energy of the top and the two sides, with no tunnelling, diffusion or count of equivalent paths. Where two fragments meet, a constant is per site, and is to be multiplied by both coverages. The adsorbate's atoms vibrate harmonically on a rigid slab, with imaginary modes and those under 50 cm⁻¹ raised to that, which understates the entropy of what is loosely bound.", "°C": [200, 300, 400], "forward": {"rev-vdW-DF2_zero_point_change_to_the_top_eV": -0.04, "rev-vdW-DF2_prefactor_over_the_top_at_300_°C_per_s": "1.2e+13", "log10_rate_constant_per_s": {"rev-vdW-DF2": [8.6, 9.4, 10.0], "r²SCAN+rVV10": [8.0, 9.0, 9.6], "optB88-vdW": [7.6, 8.6, 9.3], "RPBE": [9.0, 9.8, 10.3], "range": [1.4, 1.2, 1.0], "range_without_RPBE": [1.0, 0.8, 0.7]}}, "backward": {"rev-vdW-DF2_zero_point_change_to_the_top_eV": -0.03, "rev-vdW-DF2_prefactor_over_the_top_at_300_°C_per_s": "7.0e+13", "log10_rate_constant_per_s": {"rev-vdW-DF2": [4.6, 6.3, 7.4], "r²SCAN+rVV10": [6.0, 7.5, 8.5], "optB88-vdW": [3.5, 5.3, 6.7], "RPBE": [6.3, 7.7, 8.7], "range": [2.8, 2.4, 2.0], "range_without_RPBE": [2.5, 2.2, 1.8]}}, "from_the_gas": {"about": "Of an ideal gas that is trapped at every collision, and then either leaves or takes this step, on 15 sites a nm².", "collisions_per_site_and_s_at_10_Pa": [6500.0, 5900.0, 5500.0], "log10_chance_per_collision": {"rev-vdW-DF2": [0.0, 0.0, 0.0], "r²SCAN+rVV10": [0.0, 0.0, 0.0], "optB88-vdW": [0.0, 0.0, 0.0], "RPBE": [-6.6, -6.2, -5.8], "range": [6.6, 6.2, 5.8], "range_without_RPBE": [0.0, 0.0, 0.0]}}}, "in_rev-vdW-DF2": {"apart": {"NiCp(NO)*": "Ni to 1 Si; N to 1 Ni and 1 Si; O to 1 Si", "Ni(Cp)*": "Ni to 3 Ni and 4 Si; C to 1 Si", "NO*": "N to 2 Si; O to 1 Si"}, "along_the_path": {"before": {"eV_against_the_top_on_the_structures_mesh": -0.19, "parting_Ni1–N12_Å": 1.9, "bonded": "Ni to 3 Ni and 4 Si; C to 1 Si; N to 1 Si"}, "top": {"eV_against_the_top_on_the_structures_mesh": 0.0, "parting_Ni1–N12_Å": 2.25, "bonded": "Ni to 3 Ni and 4 Si; C to 1 Si; N to 1 Si"}, "after": {"eV_against_the_top_on_the_structures_mesh": -0.18, "parting_Ni1–N12_Å": 3.1, "bonded": "Ni to 3 Ni and 4 Si; C to 1 Si; N to 1 Si"}}, "at_the_top": {"bonds_to_the_slab_Å": {"Ni1–Si(s)": [2.29, 2.34, 2.4, 2.44], "Ni1–Ni(s)": [2.62, 2.67, 2.7], "C6–Si(s)": [2.01], "N12–Si(s)": [1.81]}, "own_bonds_Å": {"Ni1–C2": 2.33, "Ni1–C4": 2.15, "C2–C4": 1.41, "C4–C6": 1.49, "C6–C8": 1.46, "C2–C10": 1.44, "C8–C10": 1.37, "Ni1–N12": 2.25, "N12–O13": 1.22}, "bader_charge_e": -1.29, "bader_charges_e": {"Ni1": 0.04, "C2": -0.08, "C4": -0.12, "C6": -0.49, "C8": -0.04, "C10": -0.03, "N12": -0.46, "O13": -0.41}, "work_function_eV": {"clean": 4.74, "with_it": 4.59}, "d_band_centre_of_the_bonded_atoms_when_clean_eV": -2.67, "moment_of_the_cell_μB": 0.78, "largest_move_of_a_slab_atom_Å": 0.17, "wavenumbers_cm-1": "122i 63 78 89 120 141 157 170 186 198 257 277 318 371 560 615 751 778 788 807 863 863 902 946 982 1034 1056 1091 1226 1268 1359 1371 1395 1482 3026 3106 3117 3127 3135", "structure_Å": "Ni1 0.00 0.00 0.77; C2 -0.78 -0.54 2.90; H3 -0.76 0.47 3.31; C4 0.36 -1.27 2.48; H5 1.40 -1.01 2.66; C6 -0.09 -2.65 2.15; H7 0.57 -3.50 2.38; C8 -1.50 -2.69 2.55; H9 -2.13 -3.58 2.47; C10 -1.90 -1.44 2.95; H11 -2.91 -1.16 3.24; N12 1.52 1.28 1.82; O13 1.30 2.25 2.54; Si(s) 0.03 -0.09 -1.56; Ni(s) -1.85 -1.19 -0.74; Ni(s) 1.95 -1.16 -0.69; Ni(s) 0.03 2.12 -0.77; Si(s) 2.04 1.07 0.10; Si(s) 0.01 -2.36 0.16; Si(s) -1.92 1.05 0.07"}}, "notes_on_the_results": {"doubts": ["NO* moves an atom of the slab by 0.84 Å, so it doesn't simply lie on the face as that was cut."]}, "run_times": ["a search for a fragment's poses with the learned potential PET-MAD (121 atoms): 2,072 s on 16 vCPUs (Intel Xeon).", "a search for a step's saddles with the learned potential PET-MAD (121 atoms): 2,656 s on 16 vCPUs (AMD EPYC).", "rev-vdW-DF2 search for a saddle and its ends in our DFT code, with the learned potential PET-MAD choosing the steps (121 atoms): 9,986 s on 16 vCPUs (Intel Xeon).", "rev-vdW-DF2 relaxation of a slab in our DFT code (108 atoms): 33 s on 16 vCPUs (AMD EPYC).", "rev-vdW-DF2 single point on a slab in our DFT code, with a search for lower electronic states, 2 runs (108 atoms): 26 to 305 s each on 16 vCPUs (AMD EPYC).", "r²SCAN+rVV10 single point on a slab in our DFT code, with a search for lower electronic states (108 atoms): 128 s on 16 vCPUs (AMD EPYC).", "optB88-vdW single point on a slab in our DFT code, with a search for lower electronic states (108 atoms): 47 s on 16 vCPUs (AMD EPYC).", "RPBE single point on a slab in our DFT code, with a search for lower electronic states (108 atoms): 45 s on 16 vCPUs (AMD EPYC).", "searches for saddles and their ends with a learned potential, and not DFT (121 atoms): 9 s on one shared H100.", "rev-vdW-DF2 single point on a slab in our DFT code, with a search for lower electronic states (121 atoms): 910 s on 32 vCPUs (Intel Xeon).", "r²SCAN+rVV10 single point on a slab in our DFT code, with a search for lower electronic states (121 atoms): 326 s on 32 vCPUs (Intel Xeon).", "optB88-vdW single point on a slab in our DFT code, with a search for lower electronic states (121 atoms): 329 s on 32 vCPUs (Intel Xeon).", "RPBE single point on a slab in our DFT code, with a search for lower electronic states (121 atoms): 129 s on 32 vCPUs (AMD EPYC).", "rev-vdW-DF2 force constants of an adsorbate by finite differences in our DFT code, 3 runs (121 atoms): 720 to 1,909 s each on 16 vCPUs (AMD EPYC, Intel Xeon)."]}